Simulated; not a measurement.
{"formula": "La3Sb3N", "space_group": "C2/m", "property": "electric field gradients and quadrupole couplings", "method": {"name": "r²SCAN+rVV10", "program": "dft", "known_error": "In our tests on 74 crystals, 83 quadrupole couplings of various elements lay typically 10% from the measured ones, and within 25% four times in five, though small ones can be far off."}, "notes": ["The gradients are for atoms at rest. Vzz is the tensor's principal value of largest size. A coupling is the size of eQVzz/h, for the isotope's tabulated quadrupole moment Q (Stone, IAEA, INDC(NDS)-0833, 2021). A site's number counts its element's sites in the structure's order.", "Spin–orbit coupling is left out, which can move the gradients at and beside Sb. In our tests it moved some heavy elements' by next to nothing, and Bi's in Bi₂Se₃ by over half."], "caution": "Some of these results are doubtful; see the notes after them.", "structure": {"cell": {"a": 8.188, "b": 11.411, "c": 8.93, "beta": 102.59}, "sites": [["La", "4i", 0.1519, 0, 0.3822], ["La", "8j", 0.2245, 0.3334, 0.2391], ["Sb", "4g", 0, 0.125, 0], ["Sb", "4h", 0, 0.3015, 0.5], ["Sb", "4i", 0.3701, 0, 0.0807], ["N", "4i", 0.153, 0, 0.6442]], "relaxed_in": "r²SCAN+rVV10", "starting_structure": "a calculated one from the Alexandria database"}, "values": {"sites": {"La1": {"Vzz_1e21_V_per_m2": 16.9, "asymmetry": 0.19, "isotope": "139La", "quadrupole_coupling_size_MHz": 84.2, "highest_NQR_line_MHz": 18.0}, "La2": {"Vzz_1e21_V_per_m2": -8.23, "asymmetry": 0.7, "isotope": "139La", "quadrupole_coupling_size_MHz": 41.0, "highest_NQR_line_MHz": 8.34}, "Sb1": {"Vzz_1e21_V_per_m2": -31.0, "asymmetry": 0.53, "Vzz_axis": "at 90° to its shortest bond (to Sb)", "isotope": "121Sb", "quadrupole_coupling_size_MHz": 407, "highest_NQR_line_MHz": 116}, "Sb2": {"Vzz_1e21_V_per_m2": 5.04, "asymmetry": 0.35, "Vzz_axis": "along b", "isotope": "121Sb", "quadrupole_coupling_size_MHz": 66.2, "highest_NQR_line_MHz": 19.4}, "Sb3": {"Vzz_1e21_V_per_m2": 29.3, "asymmetry": 0.99, "isotope": "121Sb", "quadrupole_coupling_size_MHz": 385, "highest_NQR_line_MHz": 102}, "N": {"Vzz_1e21_V_per_m2": 0.8, "asymmetry": 0.74, "isotope": "14N", "quadrupole_coupling_size_MHz": 0.396, "highest_NQR_line_MHz": 0.37}}}, "ground_state": {"method": "r²SCAN+rVV10", "program": "dft", "energy_above_hull_meV_per_atom": 43, "magnetic_order": "none"}, "notes_on_the_results": {"notes": ["By Löwdin's projections, Sb1's p orbital along the axis of Vzz holds 1.41 electrons, and the two across it 1.08 each on average; Sb2's p orbital along the axis of Vzz holds 1.29 electrons, and the two across it 1.30 each on average; Sb3's p orbital along the axis of Vzz holds 0.93 electrons, and the two across it 1.28 each on average. These counts move charge from anions to cations, so they compare only between sites with like neighbours, and to about 0.03 electron. In our tests such counts followed large changes of a gradient, but not always those of about 10%.", "At La1, La2 and N, a coarser mesh of k-points may change the gradient by up to a quarter, or by 0.04 × 10²¹ V/m² where it is small.", "Where the asymmetry is near 1, Vzz's sign and axis say little."]}, "run_times": {"this_property": ["r²SCAN+rVV10 single point with electric field gradients, 2 runs (14 atoms): 20 s (245 k-points) and 35 s (486 k-points) on 16 vCPUs (AMD EPYC).", "r²SCAN+rVV10 single point (14 atoms, 245 k-points): 32 s on 16 vCPUs (AMD EPYC).", "Together these used 23 vCPU-minutes."]}}